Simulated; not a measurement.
{"formula": "Hf4Mn", "space_group": "I4/m", "property": "electric field gradients and quadrupole couplings", "method": {"name": "r²SCAN", "program": "dft", "known_error": "In our tests on 74 crystals, 83 quadrupole couplings of various elements lay typically 10% from the measured ones, and within 25% four times in five, though small ones can be far off."}, "notes": ["The gradients are for atoms at rest. Vzz is the tensor's principal value of largest size. A coupling is the size of eQVzz/h, for the isotope's tabulated quadrupole moment Q (Stone, IAEA, INDC(NDS)-0833, 2021).", "Spin–orbit coupling is left out, which can move the gradients at and beside Hf. In our tests it moved some heavy elements' by next to nothing, and Bi's in Bi₂Se₃ by over half."], "caution": "Some of these results are doubtful; see the notes after them.", "values": {"sites": {"Hf": {"Vzz_1e21_V_per_m2": 6.65, "asymmetry": 0.06, "isotope": "177Hf", "quadrupole_coupling_size_MHz": 542, "highest_NQR_line_MHz": 116}, "Mn": {"Vzz_1e21_V_per_m2": -0.77, "asymmetry": 0.0, "Vzz_axis": "along c", "isotope": "55Mn", "quadrupole_coupling_size_MHz": 6.14, "highest_NQR_line_MHz": 1.84}}}, "structure": {"cell": {"a": 7.801, "c": 3.231}, "sites": [["Hf", "8h", 0.233, 0.4162, 0], ["Mn", "2a", 0, 0, 0]], "relaxed_in": "r²SCAN", "starting_structure": "a guess, made by putting other elements into a known structure and scaling its cell"}, "ground_state": {"method": "r²SCAN", "program": "dft", "energy_above_hull_meV_per_atom": 82, "magnetic_order": "none"}, "notes_on_the_results": {"notes": ["By Löwdin's projections, Mn's d orbitals hold 6.04 electrons, and dxy + dx²−y² − (dxz + dyz)/2 − dz² is +0.03, with z along the axis of Vzz. These counts move charge from anions to cations, so they compare only between sites with like neighbours, and to about 0.03 electron. A positive imbalance makes Vzz more positive, but uneven p orbitals, which aren't counted, often outweigh it.", "At Hf, a coarser mesh of k-points may change the gradient by up to a quarter, or by 0.04 × 10²¹ V/m² where it is small."]}, "run_times": {"this_property": ["r²SCAN single point with electric field gradients (5 atoms, 3,993 k-points): 19 s on 16 vCPUs (AMD EPYC).", "r²SCAN single point with electric field gradients (5 atoms, 2,187 k-points): 38 s on 4 vCPUs (AMD EPYC).", "r²SCAN single point (5 atoms, 1,029 k-points): 29 s on 4 vCPUs (AMD EPYC).", "Together these used 9.5 vCPU-minutes."]}}